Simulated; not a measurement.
{"material": "amorphous Si₇₅Na₂₅ oxide", "nominal_atomic_percent": {"Na": 9.52, "O": 61.9, "Si": 28.57}, "how_its_cells_were_made": "The learned potential PET-MAD-S 1.6 cooled 6 melts of about 101 atoms (starting temperature 4100 to 4400 K) at 90 to 97 K/ps, with its pressure corrected to DFT's, to 45% of their starting temperature, and then to 300 K in a few ps. VASP, in r²SCAN+rVV10 without spin, then relaxed each glass's atoms and volume at 0 K. Springs kept the hot anions from pairing. So fast a quench leaves more disorder than a real glass has, and the composition may really crystallise or unmix.", "cell": "Number 4 of 6. One cell's values scatter about the glass's.", "atoms_in_the_cell": {"Na": 8, "O": 60, "Si": 28}, "structure": {"method": "A learned potential's quench, last relaxed in r²SCAN+rVV10 by our DFT code.", "cubic_cell_side_angstrom": 11.08, "positions_angstrom": {"Na": [[4.99, 2.88, 1.34], [9.16, 9.38, 3.27], [0.34, 6.61, 4.81], [8.55, 4.37, 10.85], [3.23, 6.73, 2.07], [5.21, 10.85, 10.94], [5.45, 4.74, 10.21], [3.46, 10.44, 8.65]], "O": [[2.45, 10.64, 5.19], [10.27, 9.91, 7.75], [9.55, 8.02, 6.01], [7.6, 3.23, 4.93], [7.81, 0.54, 10.61], [4.74, 0.48, 4.22], [1.19, 0.29, 0.75], [7.25, 0.94, 3.6], [7.38, 7.38, 7.42], [0.9, 7.46, 9.37], [9.5, 6.84, 0.54], [7.01, 5.18, 3.28], [10.96, 10.02, 5.17], [6.24, 9.7, 3.11], [5.12, 2.64, 6.72], [6.02, 1.04, 8.72], [9.32, 1.31, 5.08], [5.02, 5.25, 1.46], [10.32, 3.73, 9.33], [0.71, 0.33, 3.23], [10.49, 3.48, 4.17], [8.36, 5.8, 5.46], [7.51, 5.29, 9.2], [4.62, 9.07, 5.07], [6.53, 2.86, 10.73], [0.98, 8.35, 6.77], [8.29, 9.27, 0.88], [7.01, 0.94, 6.23], [10.0, 3.18, 6.77], [5.93, 5.01, 5.74], [1.76, 3.6, 3.01], [10.68, 4.99, 2.01], [9.7, 0.15, 1.55], [1.01, 6.97, 0.96], [1.37, 5.95, 7.33], [3.94, 3.78, 4.57], [5.31, 7.22, 3.26], [5.43, 0.79, 1.69], [3.68, 4.73, 7.05], [7.64, 7.84, 9.95], [1.17, 2.35, 10.44], [10.88, 2.39, 1.8], [7.18, 8.13, 4.92], [10.35, 1.26, 8.49], [3.43, 0.93, 10.31], [10.39, 7.5, 3.0], [1.63, 3.5, 8.19], [1.26, 10.96, 9.25], [3.17, 7.84, 8.11], [4.48, 9.07, 10.06], [5.38, 6.74, 9.06], [4.54, 0.05, 6.78], [1.26, 4.99, 10.38], [3.17, 6.76, 10.51], [10.01, 10.29, 10.23], [1.59, 4.05, 5.6], [0.71, 1.48, 5.58], [2.36, 5.99, 3.97], [8.11, 2.47, 8.65], [7.06, 6.98, 1.35]], "Si": [[0.98, 0.09, 4.79], [10.67, 9.09, 6.45], [4.13, 7.68, 9.49], [0.85, 3.65, 9.6], [9.64, 2.68, 8.27], [4.07, 10.59, 5.3], [7.25, 4.79, 4.82], [1.55, 6.57, 10.58], [4.69, 4.02, 6.0], [8.12, 7.71, 0.39], [1.64, 7.42, 7.91], [8.89, 10.64, 0.25], [6.06, 6.09, 2.29], [0.1, 0.8, 1.81], [5.81, 8.5, 4.11], [10.64, 6.63, 1.73], [5.69, 1.19, 7.14], [7.03, 6.74, 8.89], [7.75, 1.62, 4.96], [2.07, 4.53, 7.05], [7.09, 1.78, 9.75], [2.46, 4.45, 4.22], [10.46, 2.43, 5.41], [5.88, 0.23, 3.05], [10.76, 10.87, 8.94], [1.9, 0.88, 10.47], [8.08, 7.31, 6.0], [0.15, 3.65, 2.73]]}}, "density": {"method": "The volume that VASP's r²SCAN+rVV10 gave after the learned potential's quench.", "known_error": "It was 4% from the measured density (root mean square) in 45 oxide glasses and dense films.", "g_per_cm3": 2.36}, "thermal_conductivity": {"method": "Calculated by the harmonic theory of Allen and Feldman, in r²SCAN+rVV10 without spin, by our plane-wave PAW DFT code. That relaxed the cell's atoms again at its volume, to 0.003 eV/Å, and found its force constants by perturbation theory, at 500 eV and Γ. They were interpolated to 4×4×4 wavevectors, with the long-ranged forces of the Born charges. A mode's diffusivity sums its couplings to the others by the heat flux, and we gave that sum's delta function a Gaussian's standard deviation of 1.4 meV, which is four spacings of the lower half of the modes. The modes have Bose–Einstein statistics, and the structure is frozen at every temperature. Anharmonicity, the long free paths of sound waves, any electrons' heat and a film's interfaces are left out.", "known_error": "It usually reads low, and it failed its check on films. For about 55 bulk oxide glasses at room temperature, it gave a median 0.8 of the measured value, and 0.65 to 1.1 for eight in ten. About a quarter of those were measured as diffusivities, which we multiplied by our own heat capacities. For 19 oxide and nitride films the median was 0.8 too, but that range was 0.5 to 1.6, and it predicted the changes between one laboratory's films no better than assuming none. In–Zn and In–Ga–Zn oxides read 0.45 to 0.75, and no oxide of Hf or Zr could be checked. Other temperatures are nearly unchecked, and the cold values can be much lower still, as Si₃N₄'s was at 100 K.", "at_300_k_w_per_m_k": 0.916, "along_x_y_and_z_at_300_k_w_per_m_k": [0.953, 0.911, 0.883], "by_temperature_w_per_m_k": {"100 K": 0.475, "150 K": 0.646, "200 K": 0.764, "250 K": 0.851, "300 K": 0.916, "400 K": 1.01, "500 K": 1.06, "600 K": 1.1}}, "dielectric_response": {"method": "Perturbation theory in r²SCAN+rVV10 by our DFT code, on a shifted 2×2×2 mesh, with the ions' part from the harmonic modes at Γ. One soft mode can dominate that part in a cell.", "known_error": "These weren't themselves checked against measurements. In 356 oxide cells both constants were a median 2% above those of a method in VASP, whose static constant erred by about 25% against measured oxides. That one was 1.6 to 1.8 times too high for five of nine films with much La or Zr, and only 0.4 to 0.6 of the four highest measured constants, those of Nb₂O₅, SrTa₂O₆, LaLuO₃ and a bismuth borate.", "electronic_dielectric_constant": 2.22, "static_dielectric_constant": 5.0, "mean_born_charges_e": {"Na": 1.08, "O": -1.62, "Si": 3.15}}, "run_times": ["r²SCAN+rVV10 relaxation, perturbation theory with a field and Allen–Feldman sums in our DFT code (96 atoms): 352 s on 16 vCPUs (AMD EPYC)."]}